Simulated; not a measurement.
{"material": "amorphous MgO on Si", "family": "amorphous insulators on silicon, germanium and other cubic channels", "design": {"channel": "Si", "host": "Mg", "guest": null, "share": 0.3, "nitrogen": 0}, "what": "one periodic stack of amorphous MgO and Si(001), with two interfaces", "formula": "Mg73O89Si88", "method": "A stack is periodic, with two abrupt interfaces on Si(001), and has no native oxide, interlayer, hydrogen or fixed charge. The insulator has just enough extra anions to take the electrons of the faces' cut bonds. The insulator was melted and quenched between the faces by the learned potential PET-MAD, with every mass set to 25 u, under restraints that keep the channel whole, its back bonds free of anions, the anions apart and the film unpolarised. Then r²SCAN relaxed it for up to about eight steps at one k-point, with the channel's inner planes held, and lined up the two sides by the potentials at their atoms. The insulator's edges are medians over 6 cells of the glass alone, which PET-MAD quenched and r²SCAN relaxed. They are from PBE0 with 1/ε∞ of exact exchange, in one snapshot of PET-MAD's zero-point and 300 K vibrations. The channel's edges are HSE06's at r²SCAN's lattice, with the valence edge raised as spin–orbit coupling raises r²SCAN's. The code is our DFT code, but for the channel's lattice and spin–orbit shift and the glass's ε∞, which are VASP's.", "check_against_measurements": {"summary": "This method failed its check, against internal photoemission from one group on 12 channels and photoemission from seven groups on silicon. Between channels, a change in the insulator's conduction edge over the channel's valence edge was 0.68 eV off (root mean square), where 0.5 was allowed and predicting no change gives 0.70. A change of insulator was 0.69 eV off for electrons, against 0.64, and 0.87 for holes, against 0.92. Without silica, both were about twice as far off as predicting no change. Against internal photoemission, the conduction edges of insulators other than silica lay 0.5 eV too low on silicon, on average, and 0.5 eV too high on germanium. Barriers for holes were 0.7 eV too high on average, and Al₂O₃'s and HfO₂'s on silicon 0.9 to 2.3 eV too high. Nine of the alloy channels weren't compared, SiGe among them. The channel's gap, which the barrier for electrons subtracts, is unchecked, as are the density, the permittivity and the bonds.", "properties": {}}, "caveats": ["The potential feels no long-range field, and it sets where the ions near the interface end up, and so the interface's dipole. Melting eight pairs again in r²SCAN moved their mean barriers by up to 0.7 eV, and the standard errors leave that out.", "A stack has a gap if r²SCAN gives it over 0.3 eV at its one k-point. The others are averaged in, and the mean is unsound if they are the majority.", "By our own rule, a cell is partly crystallised if its cations' strongest Bragg peak is over half a perfect crystal's. Glassy ones have 0.15 to 0.4 of it, and some lie between.", "The hybrid's gaps of these glasses can miss those of real films by about 2 eV either way. Silica's is 9.9 eV against a measured 8.9 (Afanas'ev and Stesmans, 2000)."], "against_photoemission": "In this design's mean, the insulator's conduction edge over the channel's valence edge is 0.89 eV below one group's measured value, and the barrier for holes is 0.45 eV above what follows from that group's gap of the insulator.", "this_stack": {"electron_barrier_ev": 1.176, "hole_barrier_ev": 3.367, "r2scan_gap_at_one_k_point_ev": 1.239}, "mean_of_all_stacks": {"electron_barrier_ev": 1.363, "hole_barrier_ev": 3.18, "percent_with_a_gap": 100.0}, "partly_crystallised": false, "strongest_bragg_peak_of_the_cations": 0.447, "mean_atom_of_the_channel_faces": {"bonds_to_insulator_anions": 2.0, "bonds_to_insulator_cations": 0.062, "bonds_along_the_face": 0.0, "share_with_under_four_bonds": 0.0}, "largest_force_left_ev_angstrom": 0.135, "quench_ps": 14.4, "structure_from_learned_potential": {"lattice_angstrom": [[10.88, 0.0, 0.0], [0.0, 10.88, 0.0], [0.0, 0.0, 31.874]], "sites_fractional": [["Si", 0.0284, 0.0373, 0.428], ["Si", 0.2427, 0.2403, 0.4248], ["Si", 0.9849, 0.4725, 0.4214], ["Si", 0.2708, 0.7828, 0.4229], ["Si", 0.4779, 0.9888, 0.4241], ["Si", 0.7749, 0.2686, 0.4303], ["Si", 0.5043, 0.5455, 0.4324], ["Si", 0.7396, 0.7187, 0.4272], ["Si", 0.1307, 0.3727, 0.3812], ["Si", 0.3736, 0.126, 0.3811], ["Si", 0.1204, 0.8843, 0.3843], ["Si", 0.3775, 0.6377, 0.3821], ["Si", 0.6163, 0.3799, 0.3925], ["Si", 0.8782, 0.1321, 0.3846], ["Si", 0.6304, 0.8738, 0.388], ["Si", 0.872, 0.616, 0.3814], ["Si", 0.0014, 0.2504, 0.3399], ["Si", 0.2479, 0.0008, 0.3398], ["Si", 0.9991, 0.7502, 0.342], ["Si", 0.254, 0.5043, 0.3414], ["Si", 0.5039, 0.2549, 0.3432], ["Si", 0.7523, 0.0004, 0.3436], ["Si", 0.507, 0.7569, 0.3408], ["Si", 0.7413, 0.492, 0.3422], ["Si", 0.125, 0.125, 0.2987], ["Si", 0.375, 0.375, 0.2987], ["Si", 0.125, 0.625, 0.2987], ["Si", 0.375, 0.875, 0.2987], ["Si", 0.625, 0.125, 0.2987], ["Si", 0.875, 0.375, 0.2987], ["Si", 0.625, 0.625, 0.2987], ["Si", 0.875, 0.875, 0.2987], ["Si", 0.0, 0.0, 0.256], ["Si", 0.25, 0.25, 0.256], ["Si", 0.0, 0.5, 0.256], ["Si", 0.25, 0.75, 0.256], ["Si", 0.5, 0.0, 0.256], ["Si", 0.75, 0.25, 0.256], ["Si", 0.5, 0.5, 0.256], ["Si", 0.75, 0.75, 0.256], ["Si", 0.125, 0.375, 0.2133], ["Si", 0.375, 0.125, 0.2133], ["Si", 0.125, 0.875, 0.2133], ["Si", 0.375, 0.625, 0.2133], ["Si", 0.625, 0.375, 0.2133], ["Si", 0.875, 0.125, 0.2133], ["Si", 0.625, 0.875, 0.2133], ["Si", 0.875, 0.625, 0.2133], ["Si", 0.0, 0.25, 0.1707], ["Si", 0.25, 0.0, 0.1707], ["Si", 0.0, 0.75, 0.1707], ["Si", 0.25, 0.5, 0.1707], ["Si", 0.5, 0.25, 0.1707], ["Si", 0.75, 0.0, 0.1707], ["Si", 0.5, 0.75, 0.1707], ["Si", 0.75, 0.5, 0.1707], ["Si", 0.125, 0.125, 0.128], ["Si", 0.375, 0.375, 0.128], ["Si", 0.125, 0.625, 0.128], ["Si", 0.375, 0.875, 0.128], ["Si", 0.625, 0.125, 0.128], ["Si", 0.875, 0.375, 0.128], ["Si", 0.625, 0.625, 0.128], ["Si", 0.875, 0.875, 0.128], ["Si", 0.0002, 0.9983, 0.0831], ["Si", 0.2512, 0.2536, 0.0837], ["Si", 0.0034, 0.4982, 0.0832], ["Si", 0.2509, 0.75, 0.0832], ["Si", 0.4997, 0.9969, 0.0858], ["Si", 0.754, 0.2499, 0.0852], ["Si", 0.5004, 0.4949, 0.084], ["Si", 0.7553, 0.748, 0.0849], ["Si", 0.1338, 0.3818, 0.0374], ["Si", 0.3809, 0.1259, 0.043], ["Si", 0.1237, 0.8718, 0.0382], ["Si", 0.3767, 0.6209, 0.0405], ["Si", 0.6293, 0.3682, 0.0412], ["Si", 0.8797, 0.1321, 0.0401], ["Si", 0.6244, 0.8701, 0.0438], ["Si", 0.8818, 0.6262, 0.0402], ["Si", 0.0241, 0.2416, 0.9951], ["Si", 0.2345, 0.0245, 0.0018], ["Si", 0.0238, 0.7251, 0.9919], ["Si", 0.2435, 0.5241, 0.991], ["Si", 0.5283, 0.2199, 0.9983], ["Si", 0.7334, 0.0134, 0.0039], ["Si", 0.5253, 0.7209, 1.0], ["Si", 0.7348, 0.5162, 0.0007], ["O", 0.4956, 0.7709, 0.639], ["O", 0.0983, 0.0686, 0.6708], ["Mg", 0.8249, 0.7291, 0.5273], ["O", 0.2329, 0.5349, 0.6514], ["O", 0.9944, 0.5937, 0.6983], ["O", 0.9401, 0.4799, 0.8842], ["Mg", 0.5688, 0.4777, 0.7236], ["O", 0.138, 0.1381, 0.4378], ["O", 0.4481, 0.665, 0.8593], ["O", 0.425, 0.5527, 0.476], ["O", 0.5431, 0.2944, 0.726], ["Mg", 0.7183, 0.0259, 0.6742], ["Mg", 0.1553, 0.1157, 0.9256], ["O", 0.7712, 0.6029, 0.6356], ["O", 0.975, 0.5209, 0.7911], ["Mg", 0.3008, 0.6037, 0.8925], ["Mg", 0.0929, 0.3675, 0.7798], ["Mg", 0.5906, 0.0134, 0.7606], ["Mg", 0.3375, 0.6076, 0.7654], ["Mg", 0.0603, 0.9636, 0.6159], ["Mg", 0.847, 0.9605, 0.7623], ["O", 0.2117, 0.4882, 0.7455], ["Mg", 0.043, 0.9249, 0.5296], ["Mg", 0.1196, 0.9112, 0.7022], ["O", 0.0499, 0.5267, 0.4646], ["Mg", 0.9625, 0.2167, 0.678], ["Mg", 0.765, 0.0137, 0.5839], ["Mg", 0.5716, 0.74, 0.9002], ["O", 0.7483, 0.8445, 0.6749], ["Mg", 0.8832, 0.3666, 0.8347], ["Mg", 0.9789, 0.1951, 0.5872], ["O", 0.7452, 0.0794, 0.7306], ["Mg", 0.0843, 0.8889, 0.7932], ["O", 0.3814, 0.877, 0.4388], ["O", 0.9673, 0.7557, 0.9456], ["O", 0.4852, 0.2725, 0.9549], ["O", 0.279, 0.2368, 0.7859], ["Mg", 0.1031, 0.8648, 0.8802], ["O", 0.7452, 0.2003, 0.4735], ["O", 0.7945, 0.4749, 0.9563], ["Mg", 0.0912, 0.6591, 0.6495], ["O", 0.924, 0.023, 0.5585], ["O", 0.2122, 0.9936, 0.7488], ["Mg", 0.3637, 0.8717, 0.9256], ["O", 0.384, 0.127, 0.5377], ["O", 0.0584, 0.2865, 0.7256], ["O", 0.5004, 0.5147, 0.6654], ["Mg", 0.6157, 0.7212, 0.6831], ["Mg", 0.0604, 0.1037, 0.8438], ["O", 0.7439, 0.3656, 0.7925], ["O", 0.2615, 0.8078, 0.6831], ["O", 0.6339, 0.6209, 0.4483], ["O", 0.9984, 0.7544, 0.524], ["Mg", 0.6241, 0.2821, 0.8365], ["Mg", 0.1234, 0.6911, 0.5605], ["O", 0.5066, 0.9196, 0.8922], ["O", 0.7317, 0.8262, 0.5727], ["O", 0.336, 0.3461, 0.5919], ["O", 0.9862, 0.8418, 0.7421], ["Mg", 0.8555, 0.5032, 0.5898], ["O", 0.0006, 0.2808, 0.9459], ["O", 0.2676, 0.5858, 0.5413], ["O", 0.9914, 0.8154, 0.6466], ["Mg", 0.4602, 0.2316, 0.4915], ["O", 0.9823, 0.0001, 0.4746], ["Mg", 0.0966, 0.3702, 0.8897], ["Mg", 0.8232, 0.7727, 0.6227], ["O", 0.2756, 0.9964, 0.9536], ["O", 0.7154, 0.6003, 0.7256], ["Mg", 0.6151, 0.5229, 0.6171], ["O", 0.0271, 0.5771, 0.5962], ["Mg", 0.5841, 0.9577, 0.8384], ["Mg", 0.0413, 0.5913, 0.8451], ["O", 0.2988, 0.4894, 0.9445], ["Mg", 0.4022, 0.9154, 0.6602], ["Mg", 0.6366, 0.5242, 0.5156], ["O", 0.8846, 0.3748, 0.4433], ["O", 0.6348, 0.1047, 0.5553], ["O", 0.4717, 0.3706, 0.8589], ["O", 0.75, 0.7297, 0.8977], ["O", 0.5151, 0.0688, 0.4647], ["O", 0.1254, 0.3723, 0.5335], ["Mg", 0.3536, 0.8653, 0.7427], ["Mg", 0.8723, 0.8942, 0.915], ["O", 0.1296, 0.1318, 0.9881], ["O", 0.3099, 0.2621, 0.6873], ["O", 0.4382, 0.9251, 0.7984], ["Mg", 0.3631, 0.4044, 0.6505], ["Mg", 0.4162, 0.4719, 0.5532], ["O", 0.1928, 0.9713, 0.8364], ["O", 0.0649, 0.3136, 0.6329], ["Mg", 0.6984, 0.2784, 0.5441], ["Mg", 0.2963, 0.333, 0.8397], ["O", 0.7104, 0.3808, 0.5973], ["Mg", 0.8965, 0.7607, 0.6994], ["Mg", 0.7999, 0.0982, 0.8405], ["Mg", 0.6394, 0.0038, 0.9228], ["O", 0.631, 0.6192, 0.9876], ["O", 0.2375, 0.2513, 0.8936], ["O", 0.686, 0.6291, 0.816], ["Mg", 0.2389, 0.2362, 0.548], ["O", 0.1626, 0.8662, 0.5727], ["Mg", 0.4896, 0.1497, 0.5945], ["Mg", 0.2154, 0.1725, 0.637], ["Mg", 0.5315, 0.5298, 0.8314], ["O", 0.4643, 0.4891, 0.7748], ["O", 0.94, 0.0336, 0.8064], ["O", 0.8313, 0.7558, 0.4647], ["O", 0.4702, 0.7122, 0.7293], ["Mg", 0.3052, 0.0562, 0.7987], ["O", 0.2108, 0.7322, 0.4665], ["O", 0.7455, 0.9623, 0.8733], ["O", 0.8454, 0.1196, 0.6332], ["Mg", 0.0216, 0.7092, 0.468], ["Mg", 0.8765, 0.1196, 0.5073], ["Mg", 0.4731, 0.1628, 0.6901], ["Mg", 0.1268, 0.4263, 0.6922], ["Mg", 0.1508, 0.4411, 0.5949], ["Mg", 0.3324, 0.8113, 0.8361], ["O", 0.3034, 0.3064, 0.4661], ["Mg", 0.3708, 0.6623, 0.6699], ["O", 0.8141, 0.5426, 0.5295], ["O", 0.4743, 0.7601, 0.9543], ["O", 0.7787, 0.2592, 0.8715], ["O", 0.8071, 0.3336, 0.6908], ["Mg", 0.5175, 0.0043, 0.5215], ["O", 0.4746, 0.9921, 0.7117], ["O", 0.4369, 0.8553, 0.5406], ["O", 0.8828, 0.2724, 0.541], ["Mg", 0.7273, 0.2624, 0.6417], ["Mg", 0.3749, 0.3443, 0.7492], ["O", 0.2269, 0.7408, 0.7825], ["Mg", 0.7917, 0.7778, 0.8396], ["O", 0.6263, 0.1183, 0.812], ["Mg", 0.3828, 0.343, 0.9167], ["Mg", 0.083, 0.6308, 0.7543], ["Mg", 0.5498, 0.7708, 0.5806], ["O", 0.5503, 0.3643, 0.5198], ["Mg", 0.7197, 0.2569, 0.7425], ["Mg", 0.3576, 0.7146, 0.51], ["O", 0.1326, 0.6237, 0.9813], ["Mg", 0.6109, 0.7232, 0.7712], ["O", 0.7754, 0.9529, 0.9605], ["O", 0.3614, 0.0521, 0.6239], ["O", 0.5465, 0.5948, 0.564], ["O", 0.0232, 0.0156, 0.8995], ["Mg", 0.7933, 0.535, 0.78], ["Mg", 0.8478, 0.3439, 0.9201], ["Mg", 0.8339, 0.5096, 0.6866], ["O", 0.0437, 0.2838, 0.8338], ["O", 0.6996, 0.8728, 0.7873], ["O", 0.1996, 0.4932, 0.8562], ["O", 0.9863, 0.7678, 0.8431], ["Mg", 0.2183, 0.475, 0.4926], ["O", 0.1469, 0.1156, 0.5808], ["O", 0.6241, 0.1061, 0.9823], ["Mg", 0.1842, 0.1592, 0.7261], ["Mg", 0.8618, 0.6131, 0.9207], ["Mg", 0.297, 0.9831, 0.5704], ["O", 0.2497, 0.775, 0.8916], ["O", 0.5952, 0.1445, 0.6455], ["Mg", 0.953, 0.4142, 0.5116]]}, "structure_after_r2scan": {"lattice_angstrom": [[10.88, 0.0, 0.0], [0.0, 10.88, 0.0], [0.0, 0.0, 31.874]], "sites_fractional": [["Si", 0.0264, 0.036, 0.4297], ["Si", 0.2361, 0.2404, 0.4262], ["Si", 0.9786, 0.4716, 0.423], ["Si", 0.2687, 0.782, 0.4242], ["Si", 0.4748, 0.9881, 0.4249], ["Si", 0.7705, 0.2665, 0.4303], ["Si", 0.5116, 0.5512, 0.4318], ["Si", 0.745, 0.728, 0.4248], ["Si", 0.1272, 0.3746, 0.3824], ["Si", 0.3718, 0.1282, 0.3825], ["Si", 0.1203, 0.8856, 0.3853], ["Si", 0.3753, 0.6371, 0.3832], ["Si", 0.6168, 0.381, 0.3927], ["Si", 0.8777, 0.1316, 0.3855], ["Si", 0.6294, 0.879, 0.3873], ["Si", 0.8746, 0.6184, 0.381], ["Si", 0.001, 0.2498, 0.3403], ["Si", 0.2483, 0.0019, 0.3404], ["Si", 0.0015, 0.7515, 0.3418], ["Si", 0.2531, 0.5038, 0.3417], ["Si", 0.5031, 0.2549, 0.3434], ["Si", 0.7529, 0.0021, 0.3429], ["Si", 0.5059, 0.7565, 0.3412], ["Si", 0.7424, 0.4929, 0.3421], ["Si", 0.125, 0.125, 0.2987], ["Si", 0.375, 0.375, 0.2987], ["Si", 0.125, 0.625, 0.2987], ["Si", 0.375, 0.875, 0.2987], ["Si", 0.625, 0.125, 0.2987], ["Si", 0.875, 0.375, 0.2987], ["Si", 0.625, 0.625, 0.2987], ["Si", 0.875, 0.875, 0.2987], ["Si", 0.0, 0.0, 0.256], ["Si", 0.25, 0.25, 0.256], ["Si", 0.0, 0.5, 0.256], ["Si", 0.25, 0.75, 0.256], ["Si", 0.5, 0.0, 0.256], ["Si", 0.75, 0.25, 0.256], ["Si", 0.5, 0.5, 0.256], ["Si", 0.75, 0.75, 0.256], ["Si", 0.125, 0.375, 0.2133], ["Si", 0.375, 0.125, 0.2133], ["Si", 0.125, 0.875, 0.2133], ["Si", 0.375, 0.625, 0.2133], ["Si", 0.625, 0.375, 0.2133], ["Si", 0.875, 0.125, 0.2133], ["Si", 0.625, 0.875, 0.2133], ["Si", 0.875, 0.625, 0.2133], ["Si", 0.0, 0.25, 0.1707], ["Si", 0.25, 0.0, 0.1707], ["Si", 0.0, 0.75, 0.1707], ["Si", 0.25, 0.5, 0.1707], ["Si", 0.5, 0.25, 0.1707], ["Si", 0.75, 0.0, 0.1707], ["Si", 0.5, 0.75, 0.1707], ["Si", 0.75, 0.5, 0.1707], ["Si", 0.125, 0.125, 0.128], ["Si", 0.375, 0.375, 0.128], ["Si", 0.125, 0.625, 0.128], ["Si", 0.375, 0.875, 0.128], ["Si", 0.625, 0.125, 0.128], ["Si", 0.875, 0.375, 0.128], ["Si", 0.625, 0.625, 0.128], ["Si", 0.875, 0.875, 0.128], ["Si", 0.9984, 0.9983, 0.0837], ["Si", 0.2498, 0.2528, 0.0843], ["Si", 0.0026, 0.4978, 0.084], ["Si", 0.2486, 0.7498, 0.0839], ["Si", 0.4986, 0.997, 0.0864], ["Si", 0.7532, 0.2489, 0.0858], ["Si", 0.4992, 0.4951, 0.0851], ["Si", 0.7537, 0.7482, 0.0854], ["Si", 0.1292, 0.3781, 0.0384], ["Si", 0.376, 0.1229, 0.0439], ["Si", 0.1178, 0.8686, 0.0392], ["Si", 0.3718, 0.6179, 0.0424], ["Si", 0.6248, 0.3659, 0.0433], ["Si", 0.8748, 0.1281, 0.0407], ["Si", 0.6203, 0.868, 0.0446], ["Si", 0.8775, 0.6229, 0.0417], ["Si", 0.018, 0.2367, 0.9969], ["Si", 0.2283, 0.0208, 0.0035], ["Si", 0.0165, 0.72, 0.9938], ["Si", 0.2376, 0.5206, 0.9936], ["Si", 0.5225, 0.2195, 0.0008], ["Si", 0.7268, 0.011, 0.0047], ["Si", 0.5191, 0.7178, 0.0024], ["Si", 0.7295, 0.5126, 0.0033], ["O", 0.4762, 0.7572, 0.6412], ["O", 0.0829, 0.0494, 0.6719], ["Mg", 0.8125, 0.7168, 0.5268], ["O", 0.2134, 0.5171, 0.6535], ["O", 0.9746, 0.5744, 0.7004], ["O", 0.9238, 0.4639, 0.886], ["Mg", 0.5486, 0.4604, 0.7255], ["O", 0.1346, 0.1374, 0.4411], ["O", 0.433, 0.6524, 0.8616], ["O", 0.4541, 0.5587, 0.4793], ["O", 0.5211, 0.278, 0.7277], ["Mg", 0.6989, 0.0083, 0.6753], ["Mg", 0.1445, 0.1, 0.9264], ["O", 0.7543, 0.5876, 0.6378], ["O", 0.9572, 0.4977, 0.7936], ["Mg", 0.2852, 0.5906, 0.8938], ["Mg", 0.0774, 0.3395, 0.7816], ["Mg", 0.5675, 0.9969, 0.7617], ["Mg", 0.3186, 0.5902, 0.766], ["Mg", 0.0465, 0.9456, 0.6185], ["Mg", 0.8245, 0.9427, 0.7635], ["O", 0.1945, 0.465, 0.7474], ["Mg", 0.029, 0.9139, 0.5318], ["Mg", 0.0965, 0.89, 0.7032], ["O", 0.0389, 0.5239, 0.4672], ["Mg", 0.9427, 0.197, 0.6795], ["Mg", 0.7478, 0.9973, 0.5841], ["Mg", 0.5564, 0.7288, 0.9019], ["O", 0.7285, 0.8272, 0.6772], ["Mg", 0.8666, 0.3496, 0.8363], ["Mg", 0.9596, 0.1786, 0.5881], ["O", 0.7223, 0.0617, 0.7321], ["Mg", 0.0658, 0.8692, 0.7936], ["O", 0.3784, 0.8771, 0.44], ["O", 0.9562, 0.7454, 0.9478], ["O", 0.4785, 0.2737, 0.9577], ["O", 0.2593, 0.2209, 0.7891], ["Mg", 0.0857, 0.8464, 0.8822], ["O", 0.7383, 0.1973, 0.4733], ["O", 0.7848, 0.4678, 0.9588], ["Mg", 0.071, 0.6399, 0.6513], ["O", 0.9044, 0.0107, 0.5584], ["O", 0.1885, 0.9732, 0.7508], ["Mg", 0.3497, 0.8592, 0.927], ["O", 0.3659, 0.1124, 0.5389], ["O", 0.0393, 0.2627, 0.7275], ["O", 0.4811, 0.4993, 0.6676], ["Mg", 0.5951, 0.7056, 0.6849], ["Mg", 0.0381, 0.0823, 0.8452], ["O", 0.7262, 0.3461, 0.7944], ["O", 0.2421, 0.7899, 0.6853], ["O", 0.6389, 0.6308, 0.4417], ["O", 0.9871, 0.7423, 0.5253], ["Mg", 0.6054, 0.2671, 0.838], ["Mg", 0.1103, 0.6752, 0.5615], ["O", 0.4921, 0.9096, 0.8942], ["O", 0.7163, 0.8105, 0.5742], ["O", 0.3127, 0.3289, 0.5943], ["O", 0.9625, 0.8248, 0.7441], ["Mg", 0.8361, 0.4899, 0.5906], ["O", 0.9862, 0.2738, 0.9483], ["O", 0.2552, 0.5693, 0.5401], ["O", 0.9739, 0.7984, 0.6496], ["Mg", 0.445, 0.2211, 0.4936], ["O", 0.98, 0.9964, 0.4762], ["Mg", 0.0798, 0.3525, 0.8913], ["Mg", 0.8053, 0.7575, 0.6246], ["O", 0.2679, 0.9874, 0.9558], ["O", 0.6962, 0.5825, 0.7276], ["Mg", 0.598, 0.5063, 0.6198], ["O", 0.0102, 0.5611, 0.5973], ["Mg", 0.5643, 0.9412, 0.8391], ["Mg", 0.0247, 0.5724, 0.8463], ["O", 0.291, 0.4833, 0.9473], ["Mg", 0.3803, 0.9004, 0.6615], ["Mg", 0.6096, 0.5121, 0.5185], ["O", 0.8792, 0.3722, 0.4448], ["O", 0.6173, 0.0907, 0.5572], ["O", 0.4566, 0.3578, 0.8616], ["O", 0.7342, 0.7174, 0.9004], ["O", 0.5088, 0.0639, 0.467], ["O", 0.1031, 0.3561, 0.5359], ["Mg", 0.3331, 0.8484, 0.7437], ["Mg", 0.8565, 0.8808, 0.9156], ["O", 0.1243, 0.1282, 0.9896], ["O", 0.288, 0.2465, 0.6887], ["O", 0.4157, 0.9093, 0.8002], ["Mg", 0.344, 0.3885, 0.6522], ["Mg", 0.3968, 0.4549, 0.5568], ["O", 0.1718, 0.9516, 0.8377], ["O", 0.0467, 0.2952, 0.6356], ["Mg", 0.6809, 0.2656, 0.5467], ["Mg", 0.2825, 0.3186, 0.8422], ["O", 0.694, 0.3657, 0.6001], ["Mg", 0.8756, 0.7406, 0.7014], ["Mg", 0.7777, 0.0842, 0.8406], ["Mg", 0.6275, 0.9956, 0.9225], ["O", 0.6261, 0.6168, 0.9916], ["O", 0.2253, 0.2394, 0.8971], ["O", 0.6706, 0.6109, 0.818], ["Mg", 0.2191, 0.2196, 0.5489], ["O", 0.1477, 0.8498, 0.5759], ["Mg", 0.4714, 0.1351, 0.5956], ["Mg", 0.1971, 0.1573, 0.6374], ["Mg", 0.514, 0.5159, 0.8333], ["O", 0.4449, 0.4724, 0.7773], ["O", 0.9172, 0.0148, 0.808], ["O", 0.8286, 0.761, 0.465], ["O", 0.4507, 0.6956, 0.7319], ["Mg", 0.2825, 0.0392, 0.7998], ["O", 0.2089, 0.7289, 0.4677], ["O", 0.7298, 0.947, 0.8739], ["O", 0.8274, 0.1011, 0.6352], ["Mg", 0.0176, 0.709, 0.4684], ["Mg", 0.8629, 0.1097, 0.5075], ["Mg", 0.4525, 0.1473, 0.6912], ["Mg", 0.1102, 0.401, 0.6935], ["Mg", 0.1287, 0.4211, 0.5972], ["Mg", 0.3106, 0.7952, 0.8369], ["O", 0.2922, 0.3061, 0.4689], ["Mg", 0.3513, 0.6467, 0.6705], ["O", 0.7911, 0.5314, 0.5304], ["O", 0.4641, 0.753, 0.957], ["O", 0.7596, 0.2436, 0.8742], ["O", 0.7878, 0.3154, 0.6928], ["Mg", 0.5009, 0.9916, 0.5226], ["O", 0.449, 0.9778, 0.7136], ["O", 0.4231, 0.8416, 0.5427], ["O", 0.8642, 0.2614, 0.5431], ["Mg", 0.7097, 0.2443, 0.6434], ["Mg", 0.3525, 0.328, 0.751], ["O", 0.204, 0.7189, 0.7847], ["Mg", 0.7741, 0.7619, 0.8415], ["O", 0.6048, 0.1027, 0.8138], ["Mg", 0.3696, 0.3337, 0.9191], ["Mg", 0.0648, 0.6029, 0.7557], ["Mg", 0.5336, 0.7557, 0.5829], ["O", 0.5292, 0.3486, 0.5252], ["Mg", 0.6984, 0.2394, 0.7438], ["Mg", 0.3521, 0.6983, 0.5108], ["O", 0.1289, 0.6224, 0.9844], ["Mg", 0.5944, 0.7036, 0.7727], ["O", 0.7638, 0.9494, 0.9609], ["O", 0.3425, 0.0379, 0.6251], ["O", 0.5254, 0.5787, 0.5688], ["O", 0.01, 0.9994, 0.9023], ["Mg", 0.7756, 0.5151, 0.7815], ["Mg", 0.8306, 0.333, 0.9221], ["Mg", 0.8147, 0.4909, 0.6879], ["O", 0.0253, 0.263, 0.837], ["O", 0.6768, 0.8559, 0.7892], ["O", 0.1834, 0.4776, 0.8591], ["O", 0.9668, 0.7477, 0.8473], ["Mg", 0.1923, 0.4572, 0.4955], ["O", 0.1275, 0.099, 0.5818], ["O", 0.6182, 0.1064, 0.9854], ["Mg", 0.1642, 0.1355, 0.725], ["Mg", 0.8507, 0.6024, 0.9212], ["Mg", 0.2815, 0.9668, 0.5714], ["O", 0.2344, 0.7615, 0.8942], ["O", 0.5754, 0.1289, 0.6471], ["Mg", 0.9302, 0.4036, 0.5123]]}, "definitions": "The barrier for holes is the channel's valence edge less the insulator's, and that for electrons is the insulator's conduction edge less the channel's. By our own rule, the glass's valence edge passes over one filled level for every 20 anions, which in oxides usually puts it 0.2 to 0.7 eV under the highest, and with nitrogen can put it further. Its conduction edge passes over up to as many empty levels that are spread over fewer than ten atoms.", "run_times": ["r²SCAN and HSE06 on the channel's crystal in our DFT code (8 atoms): 26 s on 16 vCPUs (Intel Xeon).", "melt, quench and vibrations of the glass with PET-MAD, 6 runs (132 atoms): 2,167 to 2,276 s each on 4 vCPUs (AMD EPYC).", "r²SCAN relaxation of the glass in our DFT code, 6 runs (132 atoms): 111 to 925 s each on 16 vCPUs (AMD EPYC, Intel Xeon).", "levels of the glass in our DFT code, once with HSE06 and twice with dielectric-dependent PBE0, 6 runs (132 atoms): 323 to 548 s each on 16 vCPUs (AMD EPYC).", "melt and quench of the insulator on the channel with PET-MAD, 10 runs (250 atoms): 1,084 to 1,593 s each on 16 vCPUs (AMD EPYC).", "r²SCAN relaxation of the stack in our DFT code, 10 runs (250 atoms): 84 to 141 s each on 16 vCPUs (AMD EPYC, Intel Xeon)."]}